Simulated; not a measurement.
{"formula": "BiRhSe", "space_group": "P2_13", "property": "Seebeck coefficient against doping and temperature", "of": {"carriers": "holes"}, "method": {"name": "Boltzmann equation at a constant relaxation time, on r²SCAN's bands with spin–orbit coupling", "program": "The DFT code and BoltzTraP2 26.3.1", "known_error": "In our tests on 18 doped crystals with gaps under 1 eV in r²SCAN, it missed 76 measured coefficients by 24 μV/K in the median, and nine in ten by under 100."}, "notes": ["BoltzTraP2 interpolated the bands from 271 k-points that symmetry leaves distinct, and misses further points near the edges by about 2 meV.", "The undoped values hang on the gap, and the coefficient above all on the assumption that electrons and holes have the same relaxation time.", "Each mass is that of one parabolic band with as many holes and the same conductivity or Seebeck coefficient. Those are of the holes alone, and count the undoped crystal's own among them.", "While one sign of carrier conducts, the coefficient depends on how the relaxation time changes with energy, and not on its length. The second set of values has scattering in proportion to the density of states, which in doped crystals missed measurements by more, nearly always falling short, and sometimes had the wrong sign.", "The highest power factor is sought among the dopings of 10¹⁷ to 10²¹ per cm³ that give the coefficient the carriers' own sign, and leave the Fermi level within 0.5 eV of the gap.", "Doping only moves the Fermi level in the static crystal's bands, which is crude at 10²¹ per cm³. Phonon drag and polarons are left out, and whether the crystal can be so doped or so heated isn't calculated.", "The remaining notes are on the crystal's structure and ground state.", "Without spin–orbit coupling, the gap in r²SCAN of a compound of Pb, Bi or Po can be far wider than the real one, as it is in PbTe and Bi₂Te₃.", "With spin–orbit coupling a gap in r²SCAN is usually too narrow, so it needn't be nearer the real one than the gap without."], "caution": "Some of these results are doubtful; see the notes after them.", "structure": {"cell": {"a": 6.34}, "sites": [["Bi", "4a", 0.371, 0.371, 0.371], ["Rh", "4a", 0.0125, 0.0125, 0.0125], ["Se", "4a", 0.622, 0.622, 0.622]], "relaxed_in": "r²SCAN", "starting_structure": "a calculated one from the Materials Project"}, "values": {"net_doping_per_cm3": [1e+18, 1e+19, 1e+20, 1e+21], "seebeck_coefficient_microvolt_per_K": {"300 K": [518, 333, 154, 51], "600 K": [128, 250, 237, 89], "900 K": [50, 74, 200, 118]}, "seebeck_coefficient_with_scattering_by_density_of_states_microvolt_per_K": {"300 K": [465, 275, 102, -8], "600 K": [242, 274, 170, 21], "900 K": [142, 152, 175, 50]}, "conductivity_over_relaxation_time_1e18_per_ohm_m_s": {"300 K": [0.07, 0.68, 6.5, 45], "600 K": [0.78, 1.0, 5.5, 40], "900 K": [3.7, 3.8, 5.8, 34]}, "undoped_seebeck_coefficient_microvolt_per_K": {"300 K": 236, "600 K": 109, "900 K": 47}, "undoped_seebeck_coefficient_with_scattering_by_density_of_states_microvolt_per_K": {"300 K": 455, "600 K": 234, "900 K": 141}, "undoped_conductivity_over_relaxation_time_1e18_per_ohm_m_s": {"300 K": 0.012, "600 K": 0.76, "900 K": 3.7}, "undoped_carriers_of_each_sign_per_cm3": {"300 K": 1.2e+17, "600 K": 8.8e+18, "900 K": 5.1e+19}, "fermi_level_below_the_valence_band_top_eV": {"300 K": [-0.09, -0.03, 0.04, 0.21], "600 K": [-0.13, -0.11, 0.0, 0.19], "900 K": [-0.13, -0.12, -0.06, 0.15]}, "conductivity_mass_in_electron_masses": {"300 K": [0.41, 0.42, 0.44, 0.63], "600 K": [0.49, 0.5, 0.52, 0.71], "900 K": [0.63, 0.63, 0.65, 0.84]}, "seebeck_mass_in_electron_masses": {"300 K": [1.3, 1.3, 1.4, 1.7], "600 K": [1.4, 1.4, 1.5, 1.6], "900 K": [1.5, 1.5, 1.5, 1.5]}, "highest_power_factor_over_relaxation_time_1e10_W_per_m_K2_s": {"300 K": 15, "600 K": 39, "900 K": 52}, "doping_at_that_power_factor_per_cm3": {"300 K": 1e+20, "600 K": 4e+20, "900 K": 6e+20}, "seebeck_coefficient_at_that_power_factor_microvolt_per_K": {"300 K": 136, "600 K": 149, "900 K": 155}, "gap_of_these_bands_eV": 0.32}, "ground_state": {"method": "r²SCAN", "program": "dft", "energy_above_hull_meV_per_atom": 0, "magnetic_order": "none"}, "notes_on_the_results": {"notes": ["The undoped crystal's own electrons and holes change the coefficient by 10 μV/K or more up to 10¹⁸ per cm³ at 300 K, up to 10¹⁹ at 600 K and up to 10²⁰ at 900 K, and the second set's often at heavier doping and lower temperature too. Those values hang on the gap, and on giving electrons and holes the same relaxation time. r²SCAN usually makes a gap too narrow. HSE06 gives these bands a gap of 0.54 eV.", "The bands have a gap of 0.32 eV, against a gap of 0.44 eV without spin–orbit coupling.", "Within 0.3 eV of their top, the valence bands have maxima at a point near k = (0.38, 0, 0.33) (12 valleys, with one spin) and at a point near k = (0.38, 0, 0.33) (12 valleys, with one spin, 0.21 eV lower). Here k is in the reciprocal axes of the conventional cell. Valleys with a barrier of under 15 meV between them count as one. Where the coupling parts the spins, a valley that is named for a point may lie beside it."]}, "run_times": {"this_property": ["r²SCAN+SOC single point with band energies, 4 runs (12 atoms, 5×5×5 k-mesh): from 22 s (bands at 2 k-points) to 2.0 min (bands at 149 k-points) on 16 vCPUs (AMD EPYC), summing to 4.8 min.", "BoltzTraP2, band interpolation and Boltzmann transport (12 atoms, 18 bands, 271 irreducible k-points): 12 s on 4 vCPUs (AMD EPYC).", "BoltzTraP2, band interpolation and search for valleys (12 atoms, 18 bands, 271 irreducible k-points): 9 s on 4 vCPUs (AMD EPYC).", "Together these used 77 vCPU-minutes."]}}